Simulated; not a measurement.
{"film": "amorphous In–Ga–Zn oxide (In:Ga:Zn = 3:2:1)", "defect": "an oxygen vacancy", "method": "Plane-wave PAW DFT in VASP 6.6.1, with the potentials In_d, Ga_d_GW, Zn, O and H, at 450 eV, in a periodic amorphous cell of about 72 metal atoms, made self-consistent at the one k-point (¼, ¼, ¼). Each run begins with a rough one in PBEsol, which in a charged cell gives a BRMIX warning, as it starts from neutral atoms. Every run is a single point at a structure that r²SCAN relaxed in our DFT code, in a cell that a learned potential had quenched. A defect's structure is a minimum from a search about one site. It needn't be the lowest there, nor its charge the stable one. The cell has one defect for about 100 O, and a uniform background cancels any charge. Its O are matched to the perfect film's by the least movement, which also names any vacant site, and a distance from the defect is from the nearest of that site and its H. The O K edge is the absorption of X-rays by one O's 1s electron, in the dipole approximation, as the mean of three polarisations. The cell is made self-consistent, without spin, with a whole 1s electron or half of one taken from that O and from the cell, in the meta-GGA r²SCAN or LAK. With that density held, the empty levels are found at four special k-points. A line's energy is its level, plus the cost in total energy of the whole hole in the same functional, plus one constant for each method, which puts crystalline ZnO's highest peak at 537.6 eV, the median of seven published spectra, which span 1.1 eV. Lines are Gaussians, 1 eV wide at half height, and there are no vibrations or excitations of a second electron. Everything is for 528 to 548 eV. The edge is where the cross-section first reaches 0.25 Mb, the mean energy is weighted by it, and a peak is a maximum that stands out by 3% of the highest. An initial-state shift is the depth of r²SCAN's 1s level with no hole, less the mean in the perfect cell. For that, the levels of the half of the atoms that lie furthest from the defect are aligned with the perfect cell's. The O is the hydroxyl's, or at a vacancy the one within 4 Å whose level the vacancy changes most, up or down. It's compared with the O at the same site of the perfect film. A film's spectrum would be the mean over all its O. In, Ga and Zn count as bonded to O within 2.65, 2.35 and 2.5 Å, and to H within 2.45, 2.2 and 2.25, and H to O within 1.3.", "film's_making": "The film is modelled by 8 cubic, periodic and stoichiometric cells of 174 atoms, with no surface and no hydrogen of their own. A learned potential cooled each from a melt, at 10 K/ps from 1,900 to 700 K, at no pressure. r²SCAN relaxed the cells to zero pressure, though a cube keeps a shear stress of about 1 GPa, and aged them: it put a vacancy (neutral, and +2) or a proton at each O, or a hydride beside each metal atom, relaxed, undid that and relaxed again, and kept any form that was over 0.04 eV lower with no O–O or metal–metal bond. A wider search can still find lower ones. A sputtered or ALD film isn't made so, and its structure may differ.", "known_errors": "At three sites in r²SCAN with a whole hole, a 3×3×3 mesh in place of the four k-points changed the cross-section by 1% on average, and moved the edge and peaks by at most 0.1 eV, though a faint peak can come or go. No larger cell was tried, and no second code has repeated a spectrum.", "lab_check": "Six measured peaks of crystalline β-Ga₂O₃, In₂O₃ and Mg(OH)₂ were compared with our nearest ones. On the scale that we had fixed beforehand, from the highest peaks of ZnO and MgO, r²SCAN's with a whole hole were 1.0 eV off on average, or 30% of the peaks' spacing, which misses our bar of 15%. That matched different peaks of MgO, so after seeing the spectra we set the scale here on ZnO alone. On it the miss is 0.5 eV (15%) with a whole hole in either functional, which is no fresh test. Half a hole does as well on the oxides, but gives no separate first peak in the hydroxide. The heights weren't checked, and we found no measured spectrum of a film like these or of a defect.", "series": "O K edges: oxygen vacancies in amorphous In–Ga–Zn oxide (In:Ga:Zn = 3:2:1)", "cell": {"name": "cell 4, site 122", "atoms_with_no_defect": "In36 Ga24 Zn12 O102", "side_Å": 13.03, "film's_density_g/cm³": 6.15}, "charge": "0", "metals_about_the_vacant_site_in_the_perfect_film": "In3Ga", "atoms_within_4_Å_of_the_defect_or_described_below,_by_their_numbers_in_this_cell,_xyz_in_Å": "the vacant site: 0.00 0.00 0.00; In 35: -0.29 1.06 -1.55; In 12: -1.40 -1.53 -0.53; In 19: -1.52 1.05 1.46; Ga 46: 2.00 -1.29 -0.13; O 139: 0.79 -1.99 -1.36; O 149: 1.43 -1.47 1.58; O 171: -2.20 -0.06 -2.02; O 99: -2.00 2.20 -0.32; O 145: -2.99 -0.31 0.41; O 131: 3.02 0.19 -0.43; O 147: 1.14 2.66 -1.04; O 80: -0.68 0.01 3.04; O 88: -1.01 -2.79 1.05; O 91: -0.21 2.49 2.03; O 126: 2.21 1.01 2.44; O 135: 1.47 0.55 -3.29; Ga 58: -3.42 1.08 -0.92; In 14: 2.80 1.62 -1.86; Ga 47: 2.48 -0.78 2.95; In 1: 0.90 3.77 0.96", "about_this_form": ["In r²SCAN this form's highest filled level lies over the conduction edge or within 0.3 eV of it, so in a larger cell the band may take its electrons."], "O": "atom 126", "is": "the most changed O within 4 Å", "neighbours_(and_how_many_O_each_metal_has)": "Ga at 1.81 Å (4 O), Ga at 1.88 Å (5 O), In at 2.10 Å (6 O)", "from_the_defect_Å": 3.44, "in_the_perfect_film": "Ga at 1.82 Å (4 O), Ga at 1.83 Å (4 O), In at 2.11 Å (6 O)", "moved_from_there_Å": 0.14, "initial-state_shift_in_r²SCAN_eV": -1.05, "of_which_the_change_from_the_perfect_film_eV": -0.46, "absorption_in_the_perfect_film": {"cross-section_in_Mb_at_every_0.5_eV_from_528_eV": {"r²SCAN, whole hole": "0.00 0.00 0.00 0.00 0.00 0.02 0.05 0.10 0.17 0.26 0.39 0.51 0.64 0.67 0.57 0.52 0.60 0.85 1.16 1.33 1.30 1.02 0.80 0.73 0.67 0.64 0.65 0.65 0.57 0.45 0.39 0.38 0.36 0.30 0.26 0.26 0.30 0.35 0.37 0.35 0.33", "r²SCAN, half a hole": "0.00 0.00 0.00 0.01 0.02 0.05 0.09 0.13 0.19 0.26 0.35 0.42 0.53 0.59 0.51 0.44 0.52 0.71 1.03 1.35 1.40 1.25 1.10 0.97 0.90 0.90 0.94 0.90 0.73 0.61 0.56 0.53 0.44 0.36 0.31 0.33 0.40 0.42 0.41 0.39 0.38", "LAK, whole hole": "0.00 0.00 0.00 0.00 0.01 0.02 0.05 0.10 0.16 0.25 0.37 0.49 0.60 0.62 0.55 0.52 0.60 0.87 1.16 1.29 1.25 0.99 0.79 0.70 0.63 0.61 0.62 0.61 0.55 0.45 0.39 0.37 0.35 0.29 0.26 0.26 0.30 0.35 0.36 0.34 0.32"}, "peaks_in_eV_(and_Mb)": {"r²SCAN, whole hole": "534.3 (0.68), 537.7 (1.35)", "r²SCAN, half a hole": "534.4 (0.59), 537.8 (1.42), 541.1 (0.94), 546.5 (0.42)", "LAK, whole hole": "534.3 (0.63), 537.6 (1.30), 546.8 (0.36)"}, "edge_eV": {"r²SCAN, whole hole": 532.43, "r²SCAN, half a hole": 532.44, "LAK, whole hole": 532.49}, "mean_energy_eV": {"r²SCAN, whole hole": 539.03, "r²SCAN, half a hole": 539.49, "LAK, whole hole": 539.04}}, "absorption_with_the_defect": {"cross-section_in_Mb_at_every_0.5_eV_from_528_eV": {"r²SCAN, whole hole": "0.00 0.00 0.00 0.00 0.01 0.04 0.08 0.12 0.18 0.29 0.48 0.70 0.87 0.73 0.49 0.43 0.53 0.66 0.78 0.83 0.79 0.79 0.87 0.89 0.91 0.95 0.93 0.83 0.65 0.51 0.44 0.39 0.36 0.33 0.30 0.31 0.34 0.35 0.33 0.32 0.31", "r²SCAN, half a hole": "0.00 0.00 0.00 0.02 0.05 0.08 0.11 0.14 0.19 0.28 0.42 0.64 0.80 0.67 0.50 0.48 0.53 0.66 0.82 0.84 0.77 0.80 0.87 0.93 1.05 1.15 1.22 1.11 0.93 0.77 0.64 0.54 0.46 0.38 0.37 0.41 0.43 0.41 0.39 0.38 0.39", "LAK, whole hole": "0.00 0.00 0.00 0.00 0.02 0.05 0.08 0.12 0.17 0.28 0.47 0.68 0.83 0.70 0.47 0.43 0.54 0.67 0.77 0.79 0.74 0.75 0.83 0.85 0.87 0.90 0.89 0.81 0.65 0.52 0.43 0.38 0.35 0.32 0.29 0.30 0.34 0.34 0.32 0.31 0.30"}, "peaks_in_eV_(and_Mb)": {"r²SCAN, whole hole": "534.0 (0.87), 537.4 (0.83), 540.6 (0.95), 546.3 (0.35)", "r²SCAN, half a hole": "534.0 (0.80), 537.3 (0.85), 541.0 (1.22), 545.9 (0.43)", "LAK, whole hole": "534.0 (0.83), 537.3 (0.80), 540.6 (0.91), 546.2 (0.34)"}, "edge_eV": {"r²SCAN, whole hole": 532.36, "r²SCAN, half a hole": 532.33, "LAK, whole hole": 532.38}, "mean_energy_eV": {"r²SCAN, whole hole": 539.15, "r²SCAN, half a hole": 539.56, "LAK, whole hole": 539.15}}, "change_from_the_perfect_film_eV": {"edge": {"r²SCAN, whole hole": -0.08, "r²SCAN, half a hole": -0.1, "LAK, whole hole": -0.1}, "mean energy": {"r²SCAN, whole hole": 0.12, "r²SCAN, half a hole": 0.08, "LAK, whole hole": 0.11}}, "run_times": ["r²SCAN ground state, with core levels and field gradients, in VASP, 2 runs (173 to 174 atoms): 548 to 935 s each on 16 vCPUs (AMD EPYC).", "r²SCAN single point with a core hole, and its absorption at that density, in VASP, 2 runs (173 to 174 atoms): 2,684 to 2,738 s each on 16 vCPUs (AMD EPYC).", "r²SCAN single point with half a core hole, and its absorption at that density, in VASP, 2 runs (173 to 174 atoms): 2,761 to 3,223 s each on 16 vCPUs (AMD EPYC).", "LAK single point with a core hole, and its absorption at that density, in VASP, 2 runs (173 to 174 atoms): 2,996 to 3,172 s each on 16 vCPUs (AMD EPYC).", "LAK ground state, with core levels and field gradients, in VASP, 2 runs (173 to 174 atoms): 793 to 1,145 s each on 16 vCPUs (AMD EPYC)."]}